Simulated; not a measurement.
{"formula": "SnSb3", "space_group": "Pmm2", "property": "plasma frequency and Fermi velocity", "method": {"name": "r²SCAN+rVV10", "program": "The DFT code and BoltzTraP2 26.3.1", "known_error": "In our tests on 28 metals, its plasma frequencies missed the measured ones by 13% in the median and were mostly too high, most of all in the magnets Fe and FeSn, at 1.7 and 2.6 times the measured."}, "notes": ["BoltzTraP2 interpolated the bands from 1936 irreducible k-points. The sums over the Fermi surface are at 300 K, without spin–orbit coupling. The plasma frequency is Drude's, unscreened. All electrons are taken to have one mean free path λ, which isn't calculated. Correlations that make electrons heavier are left out."], "values": {"plasma_frequency_eV": 6.62, "rms_fermi_velocity_1e5_m_per_s": 11.1, "resistivity_times_mean_free_path_1e-16_ohm_m2": 13.5, "lowest_plasma_frequency_eV": 5.0, "highest_plasma_frequency_eV": 8.54, "resistivity_times_mean_free_path_along_best_axis_1e-16_ohm_m2": 9.39, "resistivity_times_mean_free_path_along_worst_axis_1e-16_ohm_m2": 19.3}, "structure": {"cell": {"a": 4.28, "b": 6.096, "c": 4.503}, "sites": [["Sn", "1a", 0, 0, 0], ["Sb", "1b", 0, 0.5, 0.0677], ["Sb", "1c", 0.5, 0, 0.5487], ["Sb", "1d", 0.5, 0.5, 0.5042]], "relaxed_in": "r²SCAN+rVV10", "starting_structure": "a calculated one from the Alexandria database"}, "ground_state": {"method": "r²SCAN+rVV10", "program": "dft", "energy_above_hull_meV_per_atom": 22, "magnetic_order": "none"}, "notes_on_the_results": {"notes": ["The plasma frequency is 8.54 eV along b, 5.78 along a and 5.00 along c, with a root mean square of 6.62. On their own k-mesh, these sums have 0.40 states per eV and atom at the Fermi level.", "The resistivity times λ is 9.39 × 10⁻¹⁶ Ω m² along b, 15.5 along a and 19.3 along c, with a harmonic mean of 13.5.", "The remaining notes are on the crystal's structure and ground state.", "Another structure of this formula, one built by analogy with a form of SnP₃, in space group R-3m, lies 17 meV per atom below the crystal."]}, "run_times": {"this_property": ["r²SCAN+rVV10 single point with band energies (4 atoms, 392 k-points, bands at 123 k-points): 16 s on 4 vCPUs (Intel Xeon).", "r²SCAN+rVV10 single point with band energies, 6 runs (4 atoms, 392 k-points): from 6 s (bands at 320 k-points) to 19 s (bands at 1,936 k-points) on 16 vCPUs (AMD EPYC), summing to 63 s.", "BoltzTraP2, band interpolation and Boltzmann transport, 4 runs (4 atoms): from 9 s (5 bands, 300 irreducible k-points) to 21 s (5 bands, 1,936 irreducible k-points) on 4 vCPUs (AMD EPYC), summing to 49 s.", "Together these used 21 vCPU-minutes."]}}